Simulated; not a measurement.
{"formula": "CoGe2", "space_group": "I4/mcm", "property": "phonon spectrum", "method": {"name": "harmonic phonons by finite displacements in r²SCAN", "program": "The DFT code for the forces and phonopy 4.13 for the interpolation, with our own scripts for the force constants and sums", "known_error": "In our tests on crystals that r²SCAN makes magnetic metals, the highest optical frequency at Γ, without any longitudinal shift, was typically 4% from the measured one and at worst 19% (12 crystals), but it gave a stable ferromagnet (hcp Co) a large imaginary mode in two programs."}, "notes": ["The force constants are from frozen waves at 11 distinct wavevectors, on a superlattice that is at least 11 Å across. The softest waves were calculated again with more k-points.", "The electrons are smeared by 0.15 eV, which weakens any anomaly that comes from the Fermi surface.", "The sums over the modes are given whether or not the crystal survives to each temperature, and leave out anharmonicity, thermal expansion, the electrons' part and the spins' part.", "The k-points can move a metal's low modes far: in our tests a denser mesh raised one by half in one metal, and made a large imaginary one real in another.", "The spectrum is that of this magnetic state, and weak moments that the real metal lacks could hide an instability.", "An instability that the Fermi surface causes between the calculated wavevectors could be missed, as could a weak one to a uniform strain.", "The Debye temperature is that of a Debye spectrum with the same mean frequency, and can lie far from the usual one, which rests on the sound waves.", "The dispersion's lines are in the reciprocal axes of the conventional cell, and run from Γ up to the wave that doubles the primitive cell. A point with * is interpolated, which is least sure for the lowest branches, and can make a real mode imaginary.", "Wavevectors q are in the reciprocal axes of the conventional cell.", "The remaining notes are on the crystal's structure and ground state.", "r²SCAN puts the magnetic metals Cr, Fe and Co too low in energy beside many of their compounds, so one that has been made can seem unstable, most of all where that element is among its competing phases."], "caution": "Some of these results are doubtful; see the notes after them.", "values": {"has_imaginary_modes": false, "highest_frequency_cm-1": 323, "optical_frequencies_at_gamma_cm-1": [125, 127, 127, 152, 152, 152, 160, 179, 180, 180, 204, 231, 236, 236, 323], "frequencies_at_zone_boundary_cm-1": {"q = (1/2, 1/2, 0)": [35, 90, 102, 114, 122, 124, 132, 147, 163, 171, 180, 180, 190, 200, 214, 234, 259, 316], "q = (0, 0, 1)": [51, 51, 100, 108, 108, 114, 114, 133, 150, 166, 166, 167, 175, 223, 223, 230, 232, 317], "q = (1/2, 0, 1/2)": [104, 104, 112, 112, 130, 130, 144, 144, 171, 171, 189, 189, 200, 200, 227, 227, 252, 252]}, "dispersion_cm-1": {"(ζ, 0, 0)": {"ζ = 0": [0, 0, 0, 125, 127, 127, 152, 152, 153, 160, 179, 180, 180, 204, 231, 236, 236, 323], "ζ = 1/4*": [36, 48, 86, 118, 119, 132, 144, 149, 156, 159, 175, 178, 182, 215, 219, 237, 239, 321], "ζ = 1/2": [66, 90, 99, 109, 129, 132, 141, 143, 157, 160, 167, 177, 178, 198, 223, 230, 248, 318], "ζ = 3/4*": [70, 84, 89, 114, 115, 121, 122, 139, 142, 170, 170, 171, 182, 199, 224, 226, 246, 317], "ζ = 1": [51, 51, 100, 108, 108, 114, 114, 133, 150, 166, 166, 167, 175, 223, 223, 230, 232, 317]}, "(ζ, ζ, 0)": {"ζ = 0": [0, 0, 0, 125, 127, 127, 152, 152, 153, 160, 179, 180, 180, 204, 231, 236, 236, 323], "ζ = 1/8*": [26, 40, 59, 121, 122, 130, 147, 148, 158, 159, 177, 178, 183, 210, 225, 236, 239, 322], "ζ = 1/4*": [51, 75, 105, 112, 118, 129, 141, 142, 154, 166, 169, 178, 187, 213, 219, 235, 245, 319], "ζ = 3/8*": [67, 74, 101, 112, 125, 126, 137, 149, 158, 164, 170, 179, 190, 208, 216, 234, 254, 317], "ζ = 1/2": [35, 90, 102, 114, 122, 124, 132, 147, 163, 171, 180, 180, 190, 200, 214, 234, 259, 316]}, "(0, 0, ζ)": {"ζ = 0": [0, 0, 0, 125, 127, 127, 152, 152, 153, 160, 179, 180, 180, 204, 231, 236, 236, 323], "ζ = 1/4": [38, 38, 86, 120, 134, 134, 149, 149, 152, 184, 184, 187, 191, 203, 226, 226, 234, 303], "ζ = 1/2": [55, 55, 118, 122, 122, 140, 151, 152, 152, 185, 185, 191, 202, 213, 213, 236, 248, 253], "ζ = 3/4": [50, 50, 110, 110, 127, 131, 131, 150, 151, 157, 171, 171, 179, 220, 220, 227, 233, 298], "ζ = 1": [51, 51, 100, 108, 108, 114, 114, 133, 150, 166, 166, 167, 175, 223, 223, 230, 232, 317]}}, "density_of_states": {"bin_width_cm-1": 20, "percent_of_modes": [0, 0, 2, 3, 6, 12, 14, 11, 11, 13, 8, 10, 4, 1, 1, 3, 0]}, "mean_frequency_cm-1": 166, "mean_frequency_by_element_cm-1": {"Co": 181, "Ge": 159}, "debye_temperature_of_the_mean_frequency_K": 319, "widest_gap_cm-1": 0, "zero_point_energy_meV_per_atom": 30.9, "vibrational_free_energy_meV_per_atom": {"50 K": 31, "100 K": 27, "200 K": 9, "298 K": -20, "600 K": -152, "1000 K": -386}, "vibrational_entropy_J_per_K_mol_atoms": {"50 K": 2.6, "100 K": 10.3, "200 K": 23.7, "298 K": 32.8, "600 K": 49.7, "1000 K": 62.3}, "isochoric_heat_capacity_J_per_K_mol_atoms": {"50 K": 6.5, "100 K": 15.8, "200 K": 22.0, "298 K": 23.5, "600 K": 24.6, "1000 K": 24.8}, "isochoric_specific_heat_at_298_K_J_per_g_K": 0.346, "mean_on_site_force_constant_N_per_m": {"Co": 131, "Ge": 118}, "rms_displacement_along_one_axis_at_298_K_Å": {"Co": 0.086, "Ge": 0.077}, "rms_displacement_along_one_axis_at_0_K_Å": {"Co": 0.044, "Ge": 0.041}, "rms_displacement_by_axis_at_298_K_Å": {"Co": {"c": 0.068, "perpendicular to c": 0.094}, "Ge": {"c": 0.087, "perpendicular to c": 0.072}}}, "structure": {"cell": {"a": 5.712, "c": 5.04}, "sites": [["Co", "4a", 0, 0, 0.25], ["Ge", "8h", 0.1594, 0.6594, 0]], "relaxed_in": "r²SCAN", "starting_structure": "a calculated one from the Alexandria database"}, "ground_state": {"method": "r²SCAN", "program": "dft", "energy_above_hull_meV_per_atom": 130, "magnetic_order": "antiferromagnetic", "kind_of_order_is_decided_in_this_method": false}, "notes_on_the_results": {"notes": ["Those differ slightly, which adds to the error of any difference between the runs, and can by itself fail a check.", "The zone's boundary is listed only where a wave doubles the cell. The softest mode there has 100% of its kinetic energy on Co, and moves the atoms mostly perpendicular to c. Co moves furthest.", "The spectrum has no gap wider than 6 cm⁻¹.", "The forces are those of its calculated antiferromagnetic order at 0 K.", "The remaining notes are on the crystal's structure and ground state.", "Another structure of this formula, one from the Materials Project in space group Cmce, lies 71 meV per atom below the crystal.", "The magnetic order is undecided, since the lowest states are too close to rank with confidence. DFT often gives a metal weak moments that the real one lacks, so this one's may not be real."]}, "run_times": {"this_property": ["r²SCAN single point, 23 runs (spin-polarised): from 22 s (12 atoms, 1,152 k-points) to 10 min (24 atoms, 288 k-points) on 16 vCPUs, summing to 85 min.", "r²SCAN single point, 4 runs (48 atoms, 144 k-points, spin-polarised): 5.5 to 7.8 min each on 32 vCPUs (Intel Xeon), summing to 28 min.", "r²SCAN single point, 11 runs (spin-polarised): from 36 min (24 atoms, 576 k-points) to 3.4 h (48 atoms, 144 k-points) on 16 vCPUs (Intel Xeon), summing to 21 h.", "phonopy, phonon spectrum and thermal properties from given force constants (6 atoms): 1 s on 4 vCPUs (AMD EPYC).", "phonopy, phonon density of states from given force constants (6 atoms): 1 s on 4 vCPUs (AMD EPYC).", "phonopy, phonon dispersion from given force constants (6 atoms): 1 s on 4 vCPUs (AMD EPYC).", "Together these used 376 vCPU-hours."]}}